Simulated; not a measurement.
{"formula": "MgZn2N2", "space_group": "P-3m1", "property": "Seebeck coefficient against doping and temperature", "of": {"carriers": "holes"}, "method": {"name": "Boltzmann equation at a constant relaxation time, on HSE06's bands with spin–orbit coupling, as our own script fitted them to its levels and r²SCAN's", "program": "The DFT code and BoltzTraP2 26.3.1", "known_error": "In our tests on 16 doped crystals with gaps under 1 eV in r²SCAN, it missed 66 measured coefficients by 20 μV/K in the median, and nine in ten by under 70."}, "notes": ["BoltzTraP2 interpolated the bands from 136 k-points that symmetry leaves distinct, and misses further points near the edges by about 2 meV.", "Each mass is that of one parabolic band with as many holes and the same conductivity or Seebeck coefficient.", "The values without an axis are for grains of all orientations side by side.", "While one sign of carrier conducts, the coefficient depends on how the relaxation time changes with energy, and not on its length. The second set of values has scattering in proportion to the density of states, which in doped crystals missed measurements by more, nearly always falling short, and sometimes had the wrong sign.", "Doping only moves the Fermi level in the static crystal's bands, which is crude at 10²¹ per cm³. Phonon drag and polarons are left out, and whether the crystal can be so doped or so heated isn't calculated."], "caution": "Some of these results are doubtful; see the notes after them.", "structure": {"cell": {"a": 3.309, "c": 5.73}, "sites": [["Mg", "1a", 0, 0, 0], ["Zn", "2d", "1/3", "2/3", 0.3476], ["N", "2d", "1/3", "2/3", 0.7665]], "relaxed_in": "r²SCAN", "starting_structure": "a calculated one from the Alexandria database"}, "values": {"net_doping_per_cm3": [1e+18, 1e+19, 1e+20, 1e+21], "seebeck_coefficient_microvolt_per_K": {"300 K": [576, 378, 192, 62], "600 K": [674, 476, 282, 123], "900 K": [738, 540, 344, 170]}, "seebeck_coefficient_with_scattering_by_density_of_states_microvolt_per_K": {"300 K": [514, 319, 144, 24], "600 K": [612, 414, 223, 69], "900 K": [654, 472, 277, 109]}, "seebeck_coefficient_by_axis_microvolt_per_K": {"a": {"300 K": [574, 377, 190, 57], "600 K": [668, 470, 276, 116], "900 K": [730, 533, 337, 164]}, "c": {"300 K": [585, 389, 205, 85], "600 K": [704, 506, 313, 151], "900 K": [769, 571, 375, 191]}}, "conductivity_over_relaxation_time_1e18_per_ohm_m_s": {"300 K": [0.025, 0.25, 2.5, 22], "600 K": [0.024, 0.24, 2.3, 22], "900 K": [0.022, 0.22, 2.2, 21]}, "conductivity_over_relaxation_time_by_axis_1e18_per_ohm_m_s": {"a": {"300 K": [0.033, 0.33, 3.2, 27], "600 K": [0.03, 0.3, 2.9, 26], "900 K": [0.027, 0.27, 2.7, 25]}, "c": {"300 K": [0.011, 0.11, 1.1, 12], "600 K": [0.011, 0.11, 1.2, 13], "900 K": [0.013, 0.13, 1.3, 14]}}, "undoped_seebeck_coefficient_microvolt_per_K": {"900 K": -601}, "undoped_seebeck_coefficient_with_scattering_by_density_of_states_microvolt_per_K": {"900 K": -787}, "undoped_seebeck_coefficient_by_axis_microvolt_per_K": {"a": {"900 K": -524}, "c": {"900 K": -728}}, "undoped_conductivity_over_relaxation_time_1e18_per_ohm_m_s": {"900 K": 0.00089}, "undoped_conductivity_over_relaxation_time_by_axis_1e18_per_ohm_m_s": {"a": {"900 K": 0.00084}, "c": {"900 K": 0.001}}, "undoped_carriers_of_each_sign_per_cm3": {"900 K": 5000000000000000.0}, "fermi_level_below_the_valence_band_top_eV": {"300 K": [-0.11, -0.04, 0.03, 0.18], "600 K": [-0.27, -0.15, -0.02, 0.16], "900 K": [-0.46, -0.28, -0.1, 0.13]}, "conductivity_mass_in_electron_masses": {"300 K": [1.1, 1.1, 1.1, 1.3], "600 K": [1.2, 1.2, 1.2, 1.3], "900 K": [1.3, 1.3, 1.3, 1.3]}, "seebeck_mass_in_electron_masses": {"300 K": [1.9, 1.9, 1.9, 2.1], "600 K": [2.0, 2.0, 2.0, 2.3], "900 K": [2.2, 2.2, 2.2, 2.4]}, "highest_power_factor_over_relaxation_time_1e10_W_per_m_K2_s": {"300 K": 10, "600 K": 33, "900 K": 61}, "doping_at_that_power_factor_per_cm3": {"300 K": 2e+20, "600 K": 1e+21, "900 K": 1e+21}, "seebeck_coefficient_at_that_power_factor_microvolt_per_K": {"300 K": 135, "600 K": 123, "900 K": 170}, "gap_of_these_bands_eV": 1.45}, "ground_state": {"method": "r²SCAN", "program": "dft", "energy_above_hull_meV_per_atom": 30, "magnetic_order": "none"}, "notes_on_the_results": {"notes": ["The bands are r²SCAN's, corrected by a fit to HSE06's own levels at 68 k-points. Near the edges the fit misses a point that is left out of it by about 5 meV, on average.", "The bands have a gap of 1.45 eV, against a gap of 0.68 eV in r²SCAN with spin–orbit coupling.", "Within 0.3 eV of their top, the valence bands have maxima at Γ (one valley, shared by 2 bands).", "At 900 K and light doping, the undoped crystal's own electrons and holes shrink the second set's values, which then hang on the gap.", "The undoped values hang on the gap, and the coefficient above all on the assumption that electrons and holes have the same relaxation time. At 900 K they hold only for a perfect crystal, since a real one's defects can outnumber so few carriers. At 900 K the coefficient can be tens of μV/K off, since the sums count no state over 18 kT from the Fermi level. At 300 and 600 K the gap is too wide for the sums to give them.", "The highest power factor is sought among the dopings of 10¹⁷ to 10²¹ per cm³ that give the coefficient the carriers' own sign, and leave the Fermi level within 0.5 eV of the gap. At 600 and 900 K it is still rising at one of those limits.", "The remaining notes are on the crystal's structure and ground state.", "At its size, the gap in r²SCAN is typically 20 to 40% too narrow, by our tests, and can be under half the real one."]}, "run_times": {"this_property": ["r²SCAN+SOC single point with band energies (5 atoms, 375 k-points, bands at 94 k-points): 8 s on 16 vCPUs (AMD EPYC).", "r²SCAN+SOC single point with band energies, 4 runs (5 atoms, 375 k-points): from 8 s (bands at 24 k-points) to 10 s (bands at 28 k-points) on 4 vCPUs (AMD EPYC), summing to 36 s.", "Gaussian-process model of a hybrid's correction to the bands, 3 runs: 1 to 2 s each on 4 vCPUs (AMD EPYC), summing to 4 s.", "HSE06+SOC single point with band energies, 2 runs (5 atoms, 196 k-points, light settings): 36 s (bands at 22 k-points) and 44 s (bands at 18 k-points) on 16 vCPUs (AMD EPYC).", "BoltzTraP2, band interpolation and Boltzmann transport (5 atoms, 6 bands, 136 irreducible k-points): 11 s on 4 vCPUs (AMD EPYC).", "BoltzTraP2, band interpolation and search for valleys (5 atoms, 6 bands, 136 irreducible k-points): 7 s on 4 vCPUs (AMD EPYC).", "Together these used 27 vCPU-minutes."]}}